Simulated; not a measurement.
{"formula": "Cu2HgSiTeS3", "space_group": "Cm", "property": "point defect", "of": {"defect": "N on Te's site"}, "method": {"name": "r²SCAN supercell at one k-point, searched from several starting structures in PBEsol, corrected for its size, and set against HSE06's band edges", "program": "VASP 6.6.1, with our DFT code for the band edges and the permittivity, and pydefect 0.10.1 for the correction", "known_error": "Twenty-four acceptors' levels were 0.26 eV from measured ones on average, and mostly too deep; formation energies were 0.5 eV off for Schottky and Frenkel pairs, nearly all in halides, and a like calculation of neutral oxygen vacancies was 0.8 eV off."}, "notes": ["Charges from +1 to −1 were calculated, in a supercell of 48 atoms whose images lie 10.3 Å apart. There, at one mean-value k-point, away from Γ, VASP relaxed eight defect structures with PBEsol, and then, with r²SCAN, the best at each charge that the defect held. A relaxation stops, often at its first step in the second functional, once it is predicted to gain under 4 meV more in the first or 8 meV in the second, and that gain is counted. One that runs out of steps may have up to 50 meV left. The size correction (after Kumagai and Oba) uses a static permittivity of 12 to 21 by axis.", "Only the nearest neighbours are listed, so longer bonds may be left out.", "The remaining notes are on the crystal's structure and ground state.", "r²SCAN puts Cu's and Ag's filled d levels too high, so such a compound's gap is typically 0.6 to 1.1 eV too narrow, and can close."], "caution": "Some of these results are doubtful; see the notes after them.", "values": {"host_band_gap_eV": 1.21, "stable_charges": [0, -1], "transition_levels": [{"charges": "0/-1", "above_valence_band_eV": 0.05, "below_conduction_band_eV": 1.16, "kind": "shallow acceptor"}], "formation_energy_with_fermi_level_at_valence_band_top_eV": {"0": 3.45, "-1": 3.5}, "formation_energy_with_fermi_level_in_mid_gap_eV": 2.89, "growth_for_these_energies": {"favours_the_defect": "most", "chemical_potentials_from_elements_at_0_K_eV": {"N": -2.03, "Te": -0.4}, "in_equilibrium_with": ["the phases into which the crystal would decompose, in its place", "elemental Hg", "solid Cu₄Si from our own calculations", "solid HgTe from the Materials Project", "solid SiS₂ from the Materials Project", "solid Cu₅Si₂S₇ (structure by analogy)", "solid Si₃N₄ from the Materials Project"]}}, "structure": {"cell": {"a": 8.026, "b": 7.975, "c": 6.559, "beta": 125.86}, "sites": [["Cu", "4b", 0, 0.2242, 0], ["Hg", "2a", 0.4974, 0, 0.4831], ["Si", "2a", 0.9566, 0, 0.454], ["Te", "2a", 0.341, 0, 0.7563], ["S", "2a", 0.8876, 0, 0.7272], ["S", "4b", 0.348, 0.2834, 0.2122]], "relaxed_in": "r²SCAN", "starting_structure": "a calculated one from the Open Quantum Materials Database"}, "ground_state": {"method": "r²SCAN", "program": "our DFT code", "energy_above_hull_meV_per_atom": 91, "magnetic_order": "none"}, "notes_on_the_results": {"notes": ["Aligned by the mean electrostatic potential, HSE06's valence-band top lies 0.58 eV below r²SCAN's, and its conduction-band bottom 0.11 eV above r²SCAN's, whose gap is 0.53 eV with the supercell's settings. These values leave out spin–orbit coupling, which hardly changes the ground state's gap. Unless it is said below, a deep level stays put while those edges move, so its depth changes by that edge's shift.", "The level (0/−1) is shallow: no deeper state of its hole was found by a search that began in PBEsol, and a hydrogen-like model with a calculated band mass of 0.79 free-electron masses binds it by roughly 0.047 eV.", "At a charge of −1, it has 1 Si at 1.71 Å, 2 Cu at 2.00 Å and 1 Hg at 2.23 Å, where Te had 1 Si at 2.51 Å, 2 Cu at 2.58 Å and 1 Hg at 2.72 Å, and lies 0.3 Å off the site, and 2 Cu atoms have moved 0.7 to 0.8 Å towards the defect's site.", "These energies put the crystal 91 meV per atom above its competing phases of other formulas, so it is taken as level with them, which narrows the chemical potentials' range or fixes them.", "N₂ is taken as no richer than at 1000 K and 1 bar, and all else is at 0 K. No growth is in equilibrium with so unstable a crystal. Its own atoms' chemical potentials are on average 0.09 eV higher than those that are used, and one element's may be many times that, which would shift the formation energies, but not the levels."]}, "run_times": {"this_property": ["Our DFT code, r²SCAN single point (8 atoms, 60 k-points): 6 s on 4 vCPUs (AMD EPYC 9R45).", "Our DFT code, HSE06 single point with band energies (8 atoms, 80 k-points, bands at 2 k-points): 82 s on 16 vCPUs (Intel Xeon).", "Our DFT code, r²SCAN single point with band energies (8 atoms, 5×5×5 k-mesh, bands at 4 k-points): 12 s on 4 vCPUs (Intel Xeon).", "Our DFT code, r²SCAN DFPT Γ-point phonons, permittivity and Born charges with their ground state (8 atoms, 245 k-points, further k-points of its own for the field's response): 90 s on 16 vCPUs (AMD EPYC).", "pydefect, finite-size charge corrections, 9 runs: 2 to 3 s each on 4 vCPUs (AMD EPYC), summing to 21 s.", "Its runs, timed or not, include those on the perfect crystal, and any on an element, but not those behind its hull of competing phases."]}}